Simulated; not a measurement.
{"formula": "HfZr3O8", "space_group": "I-42m", "property": "electric field gradients and quadrupole couplings", "method": {"name": "r²SCAN", "program": "dft", "known_error": "In our tests on 74 crystals, 83 quadrupole couplings of various elements lay typically 10% from the measured ones, and within 25% four times in five, though small ones can be far off."}, "notes": ["The gradients are for atoms at rest. Vzz is the tensor's principal value of largest size. A coupling is the size of eQVzz/h, for the isotope's tabulated quadrupole moment Q (Stone, IAEA, INDC(NDS)-0833, 2021). A site's number counts its element's sites in the structure's order.", "Spin–orbit coupling is left out, which can move the gradients at and beside Hf. In our tests it moved some heavy elements' by next to nothing, and Bi's in Bi₂Se₃ by over half.", "The remaining notes are on the crystal's structure and ground state.", "The gap in r²SCAN is typically 20 to 30% too narrow, by our tests."], "values": {"sites": {"Hf": {"Vzz_1e21_V_per_m2": 15.5, "asymmetry": 0.0, "isotope": "177Hf", "quadrupole_coupling_size_MHz": 1261, "highest_NQR_line_MHz": 270}, "Zr1": {"Vzz_1e21_V_per_m2": 6.27, "asymmetry": 0.0, "isotope": "91Zr", "quadrupole_coupling_size_MHz": 26.7, "highest_NQR_line_MHz": 8.0}, "Zr2": {"Vzz_1e21_V_per_m2": 5.84, "asymmetry": 0.0, "isotope": "91Zr", "quadrupole_coupling_size_MHz": 24.8, "highest_NQR_line_MHz": 7.45}, "O1": {"Vzz_1e21_V_per_m2": 0.75, "asymmetry": 0.26, "Vzz_axis": "at right angles to c", "isotope": "17O", "quadrupole_coupling_size_MHz": 0.465, "highest_NQR_line_MHz": 0.138}, "O2": {"Vzz_1e21_V_per_m2": 0.97, "asymmetry": 0.02, "Vzz_axis": "at right angles to c", "isotope": "17O", "quadrupole_coupling_size_MHz": 0.603, "highest_NQR_line_MHz": 0.181}}}, "structure": {"cell": {"a": 5.084, "c": 10.444}, "sites": [["Hf", "2a", 0, 0, 0], ["Zr", "2b", 0, 0, 0.5], ["Zr", "4d", 0, 0.5, 0.25], ["O", "8i", 0.2487, 0.2487, 0.098], ["O", "8i", 0.2501, 0.2501, 0.8487]], "relaxed_in": "r²SCAN", "starting_structure": "an ordered model of a disordered alloy, made by putting other elements into a structure from the Materials Project or the Crystallography Open Database and relaxing it with the learned potential PET-OMat"}, "ground_state": {"method": "r²SCAN", "program": "dft", "energy_above_hull_meV_per_atom": 32, "magnetic_order": "none"}, "notes_on_the_results": {"notes": ["By Löwdin's projections, O1's p orbital along the axis of Vzz holds 1.68 electrons, and the two across it 1.67 each on average; O2's p orbital along the axis of Vzz holds 1.68 electrons, and the two across it 1.66 each on average. These counts move charge from anions to cations, so they compare only between sites with like neighbours, and to about 0.03 electron. In our tests an imbalance of under 0.2 electron followed the gradient poorly."]}, "run_times": {"this_property": ["r²SCAN single point with electric field gradients (12 atoms, 288 k-points): 12 s on 4 vCPUs (AMD EPYC).", "r²SCAN single point (12 atoms, 288 k-points): 14 s on 4 vCPUs (AMD EPYC).", "Together these used 1.7 vCPU-minutes."]}}